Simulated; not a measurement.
{"formula": "Cu2HgGeSeS3", "space_group": "Cm", "property": "point defect", "of": {"defect": "Ni on Cu's site"}, "method": {"name": "r²SCAN supercell at one k-point, searched from several starting structures in PBEsol, corrected for its size, and set against HSE06's band edges", "program": "VASP 6.6.1, with our DFT code for the band edges and the permittivity, and pydefect 0.10.1 for the correction", "known_error": "Twenty-nine levels of Ti to Cu, nearly all in tetrahedral semiconductors, were 0.2 eV from measured ones on average, but both in gaps of over 3.5 eV were 0.8 too high; formation energies were 0.5 eV off for Schottky and Frenkel pairs, nearly all in halides, and a like calculation of neutral oxygen vacancies was 0.8 eV off."}, "notes": ["Charges from +3 to −1 were calculated, in a supercell of 48 atoms whose images lie 10.3 Å apart. There, at one mean-value k-point, away from Γ, VASP relaxed 23 defect structures with PBEsol, and then, with r²SCAN, the best at each charge that the defect held. A relaxation stops, often at its first step in the second functional, once it is predicted to gain under 4 meV more in the first or 8 meV in the second, and that gain is counted. One that runs out of steps may have up to 50 meV left. The size correction (after Kumagai and Oba) uses a static permittivity of 12.9 to 16.3 by axis, from our DFT code's perturbation theory with r²SCAN. That functional gives this crystal a direct gap of only 0.24 eV, so the permittivity is a rough one, from a coarse k-mesh that avoids the points of high symmetry.", "Where Ni has a partly filled d or f shell, its levels are less sure, since r²SCAN misplaces such a shell.", "Only the nearest neighbours are listed, so longer bonds may be left out.", "The remaining notes are on the crystal's structure and ground state.", "r²SCAN puts Cu's and Ag's filled d levels too high, so such a compound's gap is typically 0.6 to 1.1 eV too narrow, and can close."], "caution": "Some of these results are doubtful; see the notes after them.", "values": {"host_band_gap_eV": 0.94, "stable_charges": [1, 0], "transition_levels": [{"charges": "+1/0", "above_valence_band_eV": 0.68, "below_conduction_band_eV": 0.27}], "formation_energy_with_fermi_level_at_valence_band_top_eV": {"+1": 0.03, "0": 0.7, "-1": 2.02}, "formation_energy_with_fermi_level_in_mid_gap_eV": 0.5, "growth_for_these_energies": {"favours_the_defect": "most", "chemical_potentials_from_elements_at_0_K_eV": {"Ni": -0.65, "Cu": -0.35}, "in_equilibrium_with": ["the phases into which the crystal would decompose, in its place", "elemental Ge", "solid GeS₂ from the Materials Project", "solid Cu₅Ge₂S₇ (structure by analogy)", "solid NiGeS from our own calculations"]}, "unpaired_electrons": {"+1": 2, "0": 1}, "capture_of_a_carrier": {"charge_before": 0, "captures": "hole", "zero_phonon_line_eV": 0.68, "relaxation_energy_eV": 0.12, "mean_phonon_energy_meV": null, "huang_rhys_factor": null, "classical_barrier_to_nonradiative_capture_eV": null, "emission_peak_if_radiative_eV": 0.55, "emission_width_at_300_K_eV": 0.19}}, "structure": {"cell": {"a": 7.894, "b": 7.877, "c": 6.596, "beta": 126.21}, "sites": [["Cu", "4b", 0, 0.2351, 0], ["Hg", "2a", 0.4911, 0, 0.4839], ["Ge", "2a", 0.9815, 0, 0.4806], ["Se", "2a", 0.3548, 0, 0.7649], ["S", "2a", 0.8938, 0, 0.7505], ["S", "4b", 0.3546, 0.2751, 0.2156]], "relaxed_in": "r²SCAN", "starting_structure": "a calculated one from the Open Quantum Materials Database"}, "ground_state": {"method": "r²SCAN", "program": "our DFT code", "energy_above_hull_meV_per_atom": 24, "magnetic_order": "none"}, "notes_on_the_results": {"notes": ["Aligned by the mean electrostatic potential, HSE06's valence-band top lies 0.58 eV below r²SCAN's, and its conduction-band bottom 0.12 eV above r²SCAN's, whose gap is 0.24 eV with the supercell's settings. These values leave out spin–orbit coupling, which hardly changes the ground state's gap. Unless it is said below, a deep level stays put while those edges move, so its depth changes by that edge's shift.", "No negative state was found to be stable in the gap (though the crossing (0/−1) lies only 0.37 eV inside the conduction band).", "At a charge of +1, with two unpaired electrons and 67% of the atoms' spin on one Ni, it has 3 S at 2.26 to 2.29 Å and 1 Se at 2.42 Å, where Cu had 3 S at 2.29 Å and 1 Se at 2.44 Å. At a charge of 0, with one unpaired electron and 80% of the atoms' spin on one Ni, it has 3 S at 2.22 to 2.27 Å and 1 Se at 2.42 Å, where Cu had 3 S at 2.29 Å and 1 Se at 2.44 Å.", "These energies put the crystal 24 meV per atom above its competing phases of other formulas, which is within the functional's error, so it is taken as level with them, which narrows the chemical potentials' range or fixes them.", "At a charge of 0 the defect can capture a hole from the valence-band top, which frees 0.68 eV. The atoms then move, by 2.4 amu^½ Å in mass-weighted distance, and give 0.12 eV to phonons, so the emission peaks at 0.55 eV. Of that relaxation, 0.05 eV is the correction for the cell's size, mostly for the ions' polarisation beyond it. The motion and its forces are only those within the cell. They relax too little within the cell for the phonons' energy to be told from noise, but by a classical estimate the band is 0.19 eV wide at half its height at 300 K. As it came, that energy is 23 meV, for a Huang–Rhys factor of 5.2, which is only for information. The two states' parabolas cross 0.63 eV up, which is the classical barrier to capture without light. Any error in HSE06's gap passes into these energies. This isn't the light of a transition within Ni's own d or f shells, which wasn't calculated. With so little relaxation the barrier can't be told from noise either. In our tests in GaN, this method's emission peaks were 0.15 to 0.9 eV too low.", "These numbers aren't settled, and are only for information. With the Fermi level at the valence-band top, the formation energy came out at 2.55 eV at a charge of +3."]}, "run_times": {"this_property": ["Our DFT code, r²SCAN single point (8 atoms, 60 k-points): 10 s on 4 vCPUs (AMD EPYC).", "Our DFT code, HSE06 single point with band energies, 2 runs (8 atoms, 100 k-points): 84 s (bands at 3 k-points) and 1.8 min (bands at 5 k-points) on 16 vCPUs (AMD EPYC).", "Our DFT code, HSE06 single point (8 atoms, 100 k-points): 56 s on 16 vCPUs (AMD EPYC).", "Our DFT code, r²SCAN single point with band energies (8 atoms, 128 k-points, bands at 4 k-points): 15 s on 4 vCPUs (AMD EPYC).", "Our DFT code, r²SCAN DFPT permittivity and Born charges with their ground state (8 atoms, 60 k-points): 2.8 min on 16 vCPUs (AMD EPYC).", "Our DFT code, r²SCAN DFPT Γ-point phonons with their ground state (8 atoms, 60 k-points): 13 min on 16 vCPUs (AMD EPYC).", "pydefect, finite-size charge corrections, 27 runs: 1 to 4 s each on 4 vCPUs, summing to 56 s.", "Its runs, timed or not, include those on the perfect crystal, and any on an element, but not those behind its hull of competing phases."]}}